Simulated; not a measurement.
{"material": "amorphous Hf₅₁Ti₃₉Zr₁₀ oxide", "nominal_atomic_percent": {"Hf": 17.0, "O": 66.67, "Ti": 13.0, "Zr": 3.33}, "how_its_cells_were_made": "The learned potential PET-MAD-S 1.6 cooled 6 melts of about 100 atoms (starting temperature 4000 to 4300 K) at 88 to 280 K/ps, with its pressure corrected to DFT's, to 45% of their starting temperature, and then to 300 K in a few ps. VASP, in r²SCAN+rVV10 without spin, then relaxed each glass's atoms and volume at 0 K. Springs kept the hot anions from pairing. So fast a quench leaves more disorder than a real glass has, and the composition may really crystallise or unmix.", "cell": "Number 1 of 6. One cell's values scatter about the glass's.", "atoms_in_the_cell": {"Hf": 17, "O": 66, "Ti": 13, "Zr": 3}, "structure": {"method": "A learned potential's quench, last relaxed in r²SCAN+rVV10 by our DFT code.", "cubic_cell_side_angstrom": 10.605, "positions_angstrom": {"Hf": [[4.18, 8.74, 3.23], [10.23, 4.38, 1.92], [8.96, 2.55, 9.99], [1.94, 0.48, 1.84], [5.34, 1.02, 1.48], [1.65, 8.24, 8.6], [5.32, 1.34, 4.88], [2.95, 2.14, 9.85], [8.59, 1.94, 3.32], [5.79, 4.53, 0.44], [0.3, 9.69, 4.06], [2.83, 3.48, 5.76], [8.36, 7.09, 9.85], [7.41, 8.76, 5.14], [0.44, 4.95, 9.37], [9.34, 10.06, 8.88], [4.53, 8.29, 6.98]], "O": [[6.01, 9.71, 0.72], [8.17, 6.63, 5.16], [10.24, 8.39, 10.06], [9.25, 8.67, 4.35], [1.47, 1.09, 0.1], [7.81, 9.0, 9.66], [8.29, 6.5, 8.0], [3.36, 1.43, 5.66], [9.76, 5.87, 0.25], [2.43, 9.83, 3.85], [6.37, 7.72, 6.49], [7.35, 3.82, 9.83], [8.93, 0.53, 10.6], [0.7, 9.16, 2.01], [4.1, 5.7, 10.44], [1.65, 6.86, 0.37], [8.28, 8.14, 1.5], [2.73, 5.43, 6.47], [5.79, 5.39, 7.93], [8.76, 2.95, 1.53], [7.18, 0.18, 4.94], [4.26, 3.49, 7.14], [5.98, 2.9, 1.55], [10.1, 0.61, 3.13], [1.75, 4.59, 1.67], [9.07, 1.86, 5.63], [0.76, 6.51, 8.27], [1.0, 2.82, 6.43], [0.92, 7.7, 4.87], [8.38, 9.86, 7.03], [6.8, 5.46, 2.44], [4.31, 4.77, 2.19], [6.78, 2.7, 4.12], [4.26, 3.07, 4.13], [6.72, 6.45, 0.13], [2.31, 4.67, 4.16], [9.7, 3.66, 3.77], [0.92, 0.14, 5.68], [0.46, 9.75, 7.99], [3.84, 7.5, 5.04], [7.73, 1.7, 8.41], [2.21, 3.97, 9.15], [0.04, 3.43, 0.12], [6.05, 1.63, 6.72], [9.81, 3.94, 8.27], [6.27, 8.32, 3.53], [4.69, 9.84, 5.51], [10.24, 6.37, 2.69], [3.58, 9.96, 1.54], [4.56, 0.85, 10.08], [1.75, 2.07, 3.17], [4.95, 0.26, 3.26], [2.45, 1.21, 8.15], [3.48, 7.16, 8.26], [10.15, 1.39, 8.52], [2.74, 9.17, 9.93], [10.59, 5.44, 5.55], [2.62, 9.12, 6.97], [4.78, 7.45, 1.69], [5.19, 9.35, 8.5], [3.45, 2.11, 1.37], [7.71, 4.1, 6.68], [5.84, 5.21, 5.05], [2.69, 7.13, 2.93], [4.78, 3.44, 9.59], [7.4, 0.63, 2.11]], "Ti": [[6.61, 7.18, 1.95], [4.45, 9.61, 10.09], [7.82, 9.88, 0.91], [2.82, 3.43, 2.69], [2.36, 6.45, 4.86], [0.88, 1.05, 7.37], [7.82, 0.95, 6.62], [7.13, 5.91, 6.69], [3.17, 6.13, 1.42], [0.2, 7.63, 1.11], [2.83, 10.33, 5.61], [9.9, 6.73, 4.51], [5.79, 4.25, 3.65]], "Zr": [[3.76, 5.16, 8.38], [6.24, 3.23, 8.03], [9.74, 3.74, 6.16]]}}, "density": {"method": "The volume that VASP's r²SCAN+rVV10 gave after the learned potential's quench.", "known_error": "It was 4% from the measured density (root mean square) in 45 oxide glasses and dense films.", "g_per_cm3": 6.94}, "thermal_conductivity": {"method": "Calculated by the harmonic theory of Allen and Feldman, in r²SCAN+rVV10 without spin, by our plane-wave PAW DFT code. That relaxed the cell's atoms again at its volume, to 0.003 eV/Å, and found its force constants by perturbation theory, at 500 eV and Γ. They were interpolated to 4×4×4 wavevectors, with the long-ranged forces of the Born charges. A mode's diffusivity sums its couplings to the others by the heat flux, and we gave that sum's delta function a Gaussian's standard deviation of 1.2 meV, which is four spacings of the lower half of the modes. The modes have Bose–Einstein statistics, and the structure is frozen at every temperature. Anharmonicity, the long free paths of sound waves, any electrons' heat and a film's interfaces are left out.", "known_error": "It usually reads low, and it failed its check on films. For about 55 bulk oxide glasses at room temperature, it gave a median 0.8 of the measured value, and 0.65 to 1.1 for eight in ten. About a quarter of those were measured as diffusivities, which we multiplied by our own heat capacities. For 19 oxide and nitride films the median was 0.8 too, but that range was 0.5 to 1.6, and it predicted the changes between one laboratory's films no better than assuming none. In–Zn and In–Ga–Zn oxides read 0.45 to 0.75, and no oxide of Hf or Zr could be checked. Other temperatures are nearly unchecked, and the cold values can be much lower still, as Si₃N₄'s was at 100 K.", "at_300_k_w_per_m_k": 0.831, "along_x_y_and_z_at_300_k_w_per_m_k": [0.83, 0.861, 0.804], "by_temperature_w_per_m_k": {"100 K": 0.387, "150 K": 0.547, "200 K": 0.672, "250 K": 0.764, "300 K": 0.831, "400 K": 0.918, "500 K": 0.967, "600 K": 0.996}}, "dielectric_response": {"method": "Perturbation theory in r²SCAN+rVV10 by our DFT code, on a shifted 2×2×2 mesh, with the ions' part from the harmonic modes at Γ. One soft mode can dominate that part in a cell.", "known_error": "These weren't themselves checked against measurements. In 356 oxide cells both constants were a median 2% above those of a method in VASP, whose static constant erred by about 25% against measured oxides. That one was 1.6 to 1.8 times too high for five of nine films with much La or Zr, and only 0.4 to 0.6 of the four highest measured constants, those of Nb₂O₅, SrTa₂O₆, LaLuO₃ and a bismuth borate.", "electronic_dielectric_constant": 4.75, "static_dielectric_constant": 21.6, "mean_born_charges_e": {"Hf": 5.15, "O": -2.53, "Ti": 4.87, "Zr": 5.43}}, "notes_on_the_results": {"remarks": ["1 of the 6 melts showed Bragg peaks at first, and ended amorphous only when cooled again, faster."]}, "run_times": ["r²SCAN+rVV10 relaxation, perturbation theory with a field and Allen–Feldman sums in our DFT code (99 atoms): 570 s on 16 vCPUs (AMD EPYC)."]}